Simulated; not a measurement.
{"formula": "C10H10F2N2O4", "space_group": "P2_1", "property": "electric field gradients and quadrupole couplings", "method": {"name": "r²SCAN+rVV10", "program": "dft", "known_error": "In our tests on 74 crystals, 83 quadrupole couplings of various elements lay typically 10% from the measured ones, and within 25% four times in five, though small ones can be far off."}, "notes": ["The gradients are for atoms at rest. Vzz is the tensor's principal value of largest size. A coupling is the size of eQVzz/h, for the isotope's tabulated quadrupole moment Q (Stone, IAEA, INDC(NDS)-0833, 2021). A site's number counts its element's sites in the structure's order.", "Our tests had no ²H, and no ¹⁴N in a molecule. Where water or a CH₃, NH₃ or NH₄ group turns, a measured coupling is an average, and can be far smaller.", "The remaining notes are on the crystal's structure and ground state.", "In a crystal of molecules, the gap in r²SCAN+rVV10 was typically 35 to 45% narrower than by G₀W₀ in our tests."], "caution": "Some of these results are doubtful; see the notes after them.", "structure": {"cell": {"a": 6.42, "b": 6.953, "c": 11.21, "beta": 97.71}, "sites": [["C", "2a", 0.0132, 0, 0.3861], ["C", "2a", 0.1407, 0.3372, 0.312], ["C", "2a", 0.1429, 0.1226, 0.3169], ["C", "2a", 0.1647, 0.4471, 0.9616], ["C", "2a", 0.2416, 0.0098, 0.4283], ["C", "2a", 0.2553, 0.6064, 0.9063], ["C", "2a", 0.3307, 0.8712, 0.2436], ["C", "2a", 0.3846, 0.8634, 0.382], ["C", "2a", 0.3945, 0.2318, 0.8639], ["C", "2a", 0.4103, 0.5741, 0.8389], ["H", "2a", 0.0474, 0.3927, 0.379], ["H", "2a", 0.0684, 0.3841, 0.223], ["H", "2a", 0.1587, 0.1502, 0.9603], ["H", "2a", 0.1981, 0.7495, 0.9205], ["H", "2a", 0.2488, 0.7419, 0.2072], ["H", "2a", 0.293, 0.0858, 0.5114], ["H", "2a", 0.3639, 0.7178, 0.4142], ["H", "2a", 0.3969, 0.4636, 0.2671], ["H", "2a", 0.4858, 0.6888, 0.7958], ["H", "2a", 0.4531, 0.4073, 0.5903], ["O", "2a", 0.0284, 0.4578, 0.0296], ["O", "2a", 0.2018, 0.034, 0.214], ["O", "2a", 0.3507, 0.4065, 0.3384], ["O", "2a", 0.4479, 0.0674, 0.8407], ["N", "2a", 0.2394, 0.2676, 0.9335], ["N", "2a", 0.4864, 0.3936, 0.822], ["F", "2a", 0.0735, 0.3351, 0.6626], ["F", "2a", 0.1228, 0.5849, 0.5479]], "relaxed_in": "r²SCAN+rVV10", "starting_structure": "a measured one from the Crystallography Open Database"}, "values": {"sites": {"C1": {"Vzz_1e21_V_per_m2": -6.79, "asymmetry": 0.45}, "C2": {"Vzz_1e21_V_per_m2": 3.61, "asymmetry": 0.52}, "C3": {"Vzz_1e21_V_per_m2": 4.05, "asymmetry": 0.5}, "C4": {"Vzz_1e21_V_per_m2": 3.31, "asymmetry": 0.92}, "C5": {"Vzz_1e21_V_per_m2": 1.95, "asymmetry": 0.33}, "C6": {"Vzz_1e21_V_per_m2": 1.5, "asymmetry": 0.75}, "C7": {"Vzz_1e21_V_per_m2": -3.95, "asymmetry": 0.71}, "C8": {"Vzz_1e21_V_per_m2": 1.62, "asymmetry": 0.92}, "C9": {"Vzz_1e21_V_per_m2": 2.07, "asymmetry": 0.72}, "C10": {"Vzz_1e21_V_per_m2": -3.84, "asymmetry": 0.59}, "H1": {"Vzz_1e21_V_per_m2": 2.71, "asymmetry": 0.06, "isotope": "2H", "quadrupole_coupling_size_MHz": 0.187, "highest_NQR_line_MHz": 0.143}, "H2": {"Vzz_1e21_V_per_m2": 2.58, "asymmetry": 0.08, "isotope": "2H", "quadrupole_coupling_size_MHz": 0.178, "highest_NQR_line_MHz": 0.137}, "H3": {"Vzz_1e21_V_per_m2": 2.69, "asymmetry": 0.19, "isotope": "2H", "quadrupole_coupling_size_MHz": 0.186, "highest_NQR_line_MHz": 0.148}, "H4": {"Vzz_1e21_V_per_m2": 2.8, "asymmetry": 0.07, "isotope": "2H", "quadrupole_coupling_size_MHz": 0.194, "highest_NQR_line_MHz": 0.148}, "H5": {"Vzz_1e21_V_per_m2": 2.59, "asymmetry": 0.04, "isotope": "2H", "quadrupole_coupling_size_MHz": 0.179, "highest_NQR_line_MHz": 0.136}, "H6": {"Vzz_1e21_V_per_m2": 2.9, "asymmetry": 0.07, "isotope": "2H", "quadrupole_coupling_size_MHz": 0.2, "highest_NQR_line_MHz": 0.153}, "H7": {"Vzz_1e21_V_per_m2": 2.69, "asymmetry": 0.01, "isotope": "2H", "quadrupole_coupling_size_MHz": 0.186, "highest_NQR_line_MHz": 0.14}, "H8": {"Vzz_1e21_V_per_m2": 3.62, "asymmetry": 0.13, "isotope": "2H", "quadrupole_coupling_size_MHz": 0.25, "highest_NQR_line_MHz": 0.196}, "H9": {"Vzz_1e21_V_per_m2": 2.78, "asymmetry": 0.07, "isotope": "2H", "quadrupole_coupling_size_MHz": 0.192, "highest_NQR_line_MHz": 0.148}, "H10": {"Vzz_1e21_V_per_m2": 2.74, "asymmetry": 0.03, "isotope": "2H", "quadrupole_coupling_size_MHz": 0.189, "highest_NQR_line_MHz": 0.143}, "O1": {"Vzz_1e21_V_per_m2": -14.1, "asymmetry": 0.45, "isotope": "17O", "quadrupole_coupling_size_MHz": 8.7, "highest_NQR_line_MHz": 2.52}, "O2": {"Vzz_1e21_V_per_m2": 18.8, "asymmetry": 0.95, "isotope": "17O", "quadrupole_coupling_size_MHz": 11.6, "highest_NQR_line_MHz": 3.1}, "O3": {"Vzz_1e21_V_per_m2": 16.5, "asymmetry": 0.97, "isotope": "17O", "quadrupole_coupling_size_MHz": 10.2, "highest_NQR_line_MHz": 2.72}, "O4": {"Vzz_1e21_V_per_m2": -12.9, "asymmetry": 0.68, "isotope": "17O", "quadrupole_coupling_size_MHz": 7.98, "highest_NQR_line_MHz": 2.23}, "N1": {"Vzz_1e21_V_per_m2": -5.72, "asymmetry": 0.55, "Vzz_axis": "at 88° to the line to its nearest atom, an H", "isotope": "14N", "quadrupole_coupling_size_MHz": 2.83, "highest_NQR_line_MHz": 2.51}, "N2": {"Vzz_1e21_V_per_m2": -7.35, "asymmetry": 0.04, "Vzz_axis": "at 89° to its shortest bond (to C)", "isotope": "14N", "quadrupole_coupling_size_MHz": 3.63, "highest_NQR_line_MHz": 2.76}, "F1": {"Vzz_1e21_V_per_m2": 27.6, "asymmetry": 0.1}, "F2": {"Vzz_1e21_V_per_m2": 27.9, "asymmetry": 0.1}}}, "ground_state": {"method": "r²SCAN+rVV10", "program": "dft", "energy_above_hull_meV_per_atom": 303, "magnetic_order": "none"}, "notes_on_the_results": {"notes": ["By Löwdin's projections, N1's p orbital along the axis of Vzz holds 1.54 electrons, and the two across it 1.25 each on average; N2's p orbital along the axis of Vzz holds 1.53 electrons, and the two across it 1.19 each on average. These counts move charge from anions to cations, so they compare only between sites with like neighbours, and to about 0.03 electron. In our tests such counts followed large changes of a gradient, but not always those of about 10%.", "Where the asymmetry is near 1, Vzz's sign and axis say little.", "The remaining notes are on the crystal's structure and ground state.", "Its volume ends 8% smaller than in the measured structure from which it began. The calculation leaves out thermal and zero-point expansion."]}, "run_times": {"this_property": ["r²SCAN+rVV10 single point with electric field gradients (56 atoms, 90 k-points): 53 s on 16 vCPUs (Intel Xeon).", "r²SCAN+rVV10 single point (56 atoms, 90 k-points): 60 s on 16 vCPUs (Intel Xeon).", "Together these used 30 vCPU-minutes."]}}